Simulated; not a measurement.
{"formula": "ZnFeGe2O6", "space_group": "C2/c", "property": "band gap and magnetic moments under pressure", "method": {"name": "r²SCAN+U (U = 2.5 eV on Fe), from cells of slightly less and more volume with the shape and atoms relaxed, at 0 K", "program": "dft", "known_error": "In our tests of r²SCAN on nine mostly stiff crystals without moments, the gap's dE/d ln V was on average 1.0 eV from the measured one and its dE/dP 7 meV per GPa, though a soft crystal's error per GPa can be many times that, and those tests say nothing of a magnet's slopes."}, "notes": ["The remaining notes are on the crystal's structure and ground state.", "In our tests on oxides, the gap in r²SCAN with a U missed measured ones by 0.5 eV on average, and was about as often too wide as too narrow.", "r²SCAN+U can choose the wrong magnetic order, or give one to a crystal that really has none."], "caution": "Some of these results are doubtful; see the notes after them.", "structure": {"cell": {"a": 9.756, "b": 9.132, "c": 5.19, "beta": 101.58}, "sites": [["Zn", "4e", 0, 0.2321, 0.25], ["Fe", "4e", 0, 0.592, 0.25], ["Ge", "8f", 0.1986, 0.0927, 0.7786], ["O", "8f", 0.1143, 0.2405, 0.6119], ["O", "8f", 0.119, 0.4081, 0.1428], ["O", "8f", 0.1412, 0.067, 0.0838]], "relaxed_in": "r²SCAN+U (U = 2.5 eV on Fe)", "starting_structure": "a calculated one from the Materials Project"}, "values": {"gap_slope_with_pressure_meV_per_GPa": null, "gap_slope_with_log_volume_eV": null, "least_direct_gap_slope_with_log_volume_eV": null, "log_moment_slope_with_log_volume": 0.02, "hydrostatic_bulk_modulus_GPa": 97.4}, "ground_state": {"method": "r²SCAN+U", "program": "dft", "energy_above_hull_meV_per_atom": 26, "band_gap_eV": 0.91, "magnetic_order": "antiferromagnetic"}, "notes_on_the_results": {"notes": ["With 2% less and more volume (steps of 0.02 in ln V), and the shape and atoms relaxed, in the same magnetic order, the pressure changes by +2.29 and −1.61 GPa, which is a bulk modulus of 97.4 GPa. Each 1% of volume changes a by 0.39%, b by 0.43% and c by 0.34%, and the angles too.", "The r²SCAN+U gap changes by −35 meV when squeezed and by +61 meV when stretched. Those make no single slope. The squeezed side alone gives a dE/d ln V of 1.73 eV and the stretched side 3.03, and neither counts as a result.", "The least direct gap changes by −34 meV when squeezed and by +61 meV when stretched. Those make no single slope. The squeezed side alone gives a dE/d ln V of 1.72 eV and the stretched side 3.03, and neither counts as a result.", "The integral of the spin density's size, which is 0.40 μB per atom, changes by −0.04% when squeezed and by +0.04% when stretched, so d ln m/d ln V is 0.02."]}, "run_times": {"this_property": ["r²SCAN+U relaxation in a fixed cell, 9 runs (40 atoms, 84 k-points, spin-polarised): from 49 s (2 steps) to 3.1 min (5 steps) on 16 vCPUs (AMD EPYC), summing to 16 min.", "r²SCAN+U single point with band energies, 3 runs (40 atoms, 84 k-points, bands at 57 k-points, spin-polarised): 68 to 72 s each on 16 vCPUs (AMD EPYC), summing to 3.5 min.", "Together these used 5.2 vCPU-hours."]}}